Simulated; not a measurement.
{"formula": "V2CuZn", "space_group": "Pmma", "property": "optical response and colour of a metal", "method": {"name": "r²SCAN", "program": "dft", "known_error": "In our tests on 21 metals, its reflectance near 633 nm missed the measured one by 4 percentage points in the median, but by 19 to 28 in copper, TiN and AuAl₂, and in an earlier test by 38 in VN."}, "notes": ["The spectrum is that of independent particles, without local fields or spin–orbit coupling. The free electrons' damping isn't calculated, but taken as 0.1 eV. The transitions between bands are smeared by 0.1 eV, and their lifetimes, which would smooth peaks and dips, are left out.", "A reflectance is a flat surface's at normal incidence, and the colour is that of its mirror reflection in daylight. They and ε are means over polarisations. The film is free-standing and has that mean ε, and the sunlight is AM1.5G. The sphere is far smaller than the wavelength, and a value for a range is a mean over photon energy. The dip is the lowest clear local minimum from 390 to 750 nm, and its place is only rough.", "r²SCAN puts the filled d bands of Cu too high, so any transitions from them begin too low, in a true metal by some tenths of an eV.", "The lowest plasmon is taken as the first energy at which ε₁ rises through zero with an ε₂ under 2, or under 5 if that zero is sharp. The strongest peak of energy loss can lie far higher. Over 8 eV ε₁ often grazes zero, so the plasmon can be many eV wide, and another zero could have counted. Its energy hasn't been tested against measurement."], "values": {"unscreened_plasma_energy_of_free_electrons_eV": 5.21, "least_unscreened_plasma_energy_over_polarisations_eV": 4.23, "polarisation_of_plasmon_and_onset": "along a", "lowest_plasmon_eV": 15.27, "interband_onset_eV": null, "reflectance_percent": {"450 nm": 53, "550 nm": 53, "633 nm": 54, "650 nm": 56}, "permittivity_at_633_nm": {"ε1": -0.64, "ε2": 20}, "dip_in_reflectance": {"wavelength_nm": 580, "reflectance_percent": 52}, "interband_ε2": {"0.5 eV": 75, "0.75 eV": 62, "1 eV": 47, "1.25 eV": 28, "1.5 eV": 22, "2 eV": 19, "3 eV": 20, "5 eV": 7.4}, "plasmonic_quality_−ε1/ε2_at_633_nm": 0.03, "colour_CIELAB": {"L*": 78, "a*": -1, "b*": 0, "C*": 1}, "sunlight_absorbed_by_an_opaque_piece_percent": 37, "daylight_through_a_10_nm_film_percent": 21, "width_of_hyperbolic_range_eV": 0.0, "absorption_of_a_small_sphere_in_water_um2_per_um3": {"400 to 700 nm": 12, "700 to 1350 nm": 4.8}, "mean_interband_ε2_from_800_to_2500_nm": 45}, "structure": {"cell": {"a": 3.199, "b": 3.87, "c": 8.314}, "sites": [["V", "2e", 0.25, 0, 0.1253], ["V", "2f", 0.25, 0.5, 0.8783], ["Cu", "2e", 0.25, 0, 0.6227], ["Zn", "2f", 0.25, 0.5, 0.3784]], "relaxed_in": "r²SCAN", "starting_structure": "a calculated one from the Alexandria database"}, "ground_state": {"method": "r²SCAN", "program": "dft", "energy_above_hull_meV_per_atom": 5, "magnetic_order": "none"}, "notes_on_the_results": {"notes": ["The free electrons' plasma energy is 5.21 eV (5.9 along a, 5.4 along b and 4.2 along c). The plasmon is given for light polarised along a, where the crystal conducts best. That polarisation's ε₁ first rises through zero at 1.51 eV, but with an ε₂ of 18 that is too damped to count as a plasmon. The lowest zero that is sharp, or has little loss, is the plasmon at 15.27 eV.", "For light polarised along a, the ε₂ of the transitions between bands is already over 1 at 0.3 eV, the lowest energy that is looked at, so no onset is given. A clear window, in which it stays under 1 just above the plasmon, is looked for only where the plasmon lies under 5 eV.", "At 633 nm, by axis, ε is 1.1 + 22i along a, 0.80 + 19i along b and −3.9 + 19i along c. Depending on the polarisation, it reflects 55% along a, 52% along b and 57% along c, a contrast of 5 points.", "The absorption of a small sphere of it in water has no strong, clear peak between 0.5 and 5 eV, but rises to 68 μm² per μm³ by 5 eV. The sphere's plasmon needs ε₁ near −3.5 and a small ε₂.", "From 1.51 eV to 2.85 eV, ε₁ is negative for one polarisation and positive for another, and that is the widest of several such stretches. But to count as hyperbolic it has to be larger in size than ε₂ in both, and no such range is 0.05 eV wide. Within that stretch it comes nearest at 2.03 eV, where ε is 1.7 + 22i along a, 2.4 + 19i along b and −2.5 + 18i along c."]}, "run_times": {"this_property": ["r²SCAN single point with independent-particle optics (8 atoms, 576 k-points, 288-point k-mesh for the optics, 113 bands, k·p interpolation between the k-points): 1.9 min on 4 vCPUs (AMD EPYC)."]}}